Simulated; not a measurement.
{"formula": "Hg2Cd2ZnSe5", "space_group": "I-4m2", "property": "phonon spectrum", "method": {"name": "harmonic phonons by finite displacements in r²SCAN+rVV10", "program": "Our DFT code for the forces and phonopy 4.13 for the interpolation, with our own scripts for the force constants and sums", "known_error": "In our tests of r²SCAN, 11 of 136 crystals with a measured structure had an imaginary mode, and in 7 crystals whose lowest mode was at 20i to 73i cm⁻¹, VASP's lay within 9 cm⁻¹ of it."}, "notes": ["The force constants are from frozen waves at 4 distinct wavevectors, on a superlattice that is at least 8 Å across. One 10.5 Å across wasn't run, since it might have passed our limits on one calculation's memory, time or number of runs. The softest waves were calculated again with more k-points.", "The band gap in r²SCAN+rVV10 is too small for Born charges, so the LO–TO splitting is left out near Γ, and the top of each band of modes may be too low. So may the highest frequency, and any gap between the bands may be too wide or not be real.", "A negative frequency is an imaginary one.", "Wavevectors q are in the reciprocal axes of the conventional cell.", "The values leave out spin–orbit coupling."], "caution": "Some of these results are doubtful; see the notes after them.", "structure": {"cell": {"a": 4.239, "c": 30.427}, "sites": [["Hg", "4e", 0, 0, 0.1977], ["Cd", "4e", 0, 0, 0.406], ["Zn", "2a", 0, 0, 0], ["Se", "2c", 0, 0.5, 0.25], ["Se", "4f", 0, 0.5, 0.0424], ["Se", "4f", 0, 0.5, 0.6452]], "relaxed_in": "r²SCAN+rVV10", "starting_structure": "a calculated one, made by putting other elements into a structure from the Materials Project or the Crystallography Open Database and relaxing it with the learned potential PET-OMat"}, "values": {"has_imaginary_modes": null, "highest_frequency_cm-1": 215, "optical_frequencies_at_gamma_cm-1": [9, 9, 23, 23, 35, 35, 55, 55, 68, 69, 108, 135, 135, 140, 156, 156, 156, 179, 179, 180, 181, 181, 184, 195, 195, 201, 207], "frequencies_at_zone_boundary_cm-1": {"q = (0, 0, 1)": [8, 8, 15, 15, 20, 20, 32, 34, 34, 39, 55, 55, 91, 100, 135, 135, 141, 156, 156, 177, 179, 179, 179, 180, 180, 192, 195, 195, 201, 215], "q = (1/2, 1/2, 0)": [9, 10, 17, 28, 37, 42, 49, 61, 62, 74, 93, 114, 116, 162, 162, 166, 167, 171, 174, 174, 178, 178, 182, 183, 184, 185, 193, 193, 195, 203], "q = (1/2, 0, 1/2)": [13, 14, 23, 28, 30, 38, 40, 52, 54, 57, 84, 96, 105, 131, 139, 146, 146, 165, 166, 174, 177, 178, 180, 185, 189, 189, 193, 193, 196, 200]}, "dispersion_cm-1": {"(ζ, 0, 0)": {"ζ = 0": [0, 0, 0, 9, 9, 23, 23, 35, 35, 55, 55, 68, 69, 108, 135, 135, 140, 156, 156, 156, 179, 179, 180, 181, 181, 184, 195, 195, 201, 207], "ζ = 1/2*": [13, 14, 23, 27, 30, 38, 41, 52, 54, 57, 84, 96, 105, 131, 139, 146, 146, 165, 166, 174, 177, 178, 180, 185, 189, 189, 193, 193, 196, 200], "ζ = 1": [8, 8, 15, 15, 20, 20, 32, 34, 34, 39, 55, 55, 91, 100, 135, 135, 141, 156, 156, 177, 179, 179, 179, 180, 180, 192, 195, 195, 201, 215]}, "(ζ, ζ, 0)": {"ζ = 0": [0, 0, 0, 9, 9, 23, 23, 35, 35, 55, 55, 68, 69, 108, 135, 135, 140, 156, 156, 156, 179, 179, 180, 181, 181, 184, 195, 195, 201, 207], "ζ = 1/4*": [-25, -6, 11, 30, 35, 35, 51, 52, 71, 77, 85, 95, 96, 118, 140, 152, 161, 162, 166, 168, 173, 173, 184, 184, 187, 188, 191, 192, 198, 198], "ζ = 1/2": [9, 10, 17, 28, 37, 42, 49, 61, 62, 74, 93, 114, 116, 162, 162, 166, 167, 171, 174, 174, 178, 178, 182, 183, 184, 185, 193, 193, 195, 203]}, "(0, 0, ζ)": {"ζ = 0": [0, 0, 0, 9, 9, 23, 23, 35, 35, 55, 55, 68, 69, 108, 135, 135, 140, 156, 156, 156, 179, 179, 180, 181, 181, 184, 195, 195, 201, 207], "ζ = 1/2*": [8, 8, 10, 10, 19, 22, 22, 35, 35, 52, 55, 55, 83, 104, 135, 135, 141, 156, 156, 167, 179, 179, 179, 181, 181, 189, 195, 195, 198, 214], "ζ = 1": [8, 8, 15, 15, 20, 20, 32, 34, 34, 39, 55, 55, 91, 100, 135, 135, 141, 156, 156, 177, 179, 179, 179, 180, 180, 192, 195, 195, 201, 215]}}, "density_of_states": {"bin_width_cm-1": 20, "percent_of_modes": [6, 12, 9, 6, 6, 4, 4, 8, 17, 25, 2], "percent_imaginary": 3.1}, "mean_frequency_cm-1": null, "zero_point_energy_meV_per_atom": null, "vibrational_entropy_J_per_K_mol_atoms": null, "isochoric_heat_capacity_J_per_K_mol_atoms": null}, "ground_state": {"method": "r²SCAN+rVV10", "program": "our DFT code", "energy_above_hull_meV_per_atom": 23, "magnetic_order": "none"}, "notes_on_the_results": {"notes": ["With so small a gap the electrons are smeared by 0.15 eV, as a metal's are, which can put some of them across it.", "It isn't settled whether any mode is imaginary. Although no mode is imaginary at the wavevectors that were calculated, the interpolation makes 3.1% of the modes between them imaginary, down to 25i cm⁻¹. Calculated directly at q = (1/3, 1/3, 0), where it gave 24i, the lowest mode is 17 cm⁻¹. The interpolation dips at q = (1/6, 1/6, 1) too, where there is no direct result.", "The zone's boundary is listed only where a wave doubles the cell. The softest mode there has 83% of its kinetic energy on Hg and 15% on Se, and moves the atoms mostly perpendicular to c. Hg moves furthest.", "The sums over the modes don't count as values, since they need every mode to be real, which is in doubt. With every imaginary mode, which is 3.1% of all, taken as a real one of the same size, the sums over the zone give a mean frequency of 120 cm⁻¹, a zero-point energy of 22.3 meV per atom, and at 298 K an entropy of 46.0 and a heat capacity of 24.1 J/(K·mol of atoms).", "The dispersion's lines are in the reciprocal axes of the conventional cell, and run from Γ up to the wave that doubles the primitive cell. A point with * is interpolated, which is least sure for the lowest branches, and can make a real mode imaginary. On a superlattice under 10 Å across, a low mode with * can be off by half or more, as one was in our test of HfVGe. Here the interpolation may well make the lowest modes too soft. Without the LO–TO splitting, its longitudinal modes may be too low at ζ = 0, and any interpolated point is less sure.", "The remaining notes are on the crystal's structure and ground state.", "In r²SCAN+rVV10, a gap as narrow as this crystal's is often half the real one, or less."]}, "run_times": {"this_property": ["Our DFT code, r²SCAN+rVV10 single point, 2 runs (10 atoms): 1.9 min (392 k-points) and 2.2 min (405 k-points) on 4 vCPUs (Intel Xeon).", "Our DFT code, r²SCAN+rVV10 single point, 78 runs: from 21 s (10 atoms, 392 k-points) to 6.4 min (20 atoms, 512 k-points) on 16 vCPUs, summing to 2.3 h.", "phonopy, phonon spectrum and thermal properties from given force constants (10 atoms): 2 s on 4 vCPUs (AMD EPYC).", "phonopy, phonon density of states from given force constants (10 atoms): 2 s on 4 vCPUs (AMD EPYC).", "phonopy, phonon dispersion from given force constants (10 atoms): 2 s on 4 vCPUs (AMD EPYC).", "Together these used 38 vCPU-hours."]}}